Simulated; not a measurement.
{"formula": "SrNiHfS3", "space_group": "P2_1/m", "property": "plasma frequency and Fermi velocity", "method": {"name": "r²SCAN", "program": "The DFT code and BoltzTraP2 26.3.1", "known_error": "In our tests on 28 metals, its plasma frequencies missed the measured ones by 13% in the median and were mostly too high, most of all in the magnets Fe and FeSn, at 1.7 and 2.6 times the measured."}, "notes": ["BoltzTraP2 interpolated the bands from 1739 irreducible k-points. The sums over the Fermi surface are at 300 K, without spin–orbit coupling. The plasma frequency is Drude's, unscreened. All electrons are taken to have one mean free path λ, which isn't calculated. Correlations that make electrons heavier are left out.", "These are the figures of the magnetic order that is given, and can change much with that order."], "caution": "Some of these results are doubtful; see the notes after them.", "values": {"plasma_frequency_eV": 1.04, "rms_fermi_velocity_1e5_m_per_s": 2.44, "resistivity_times_mean_free_path_1e-16_ohm_m2": 126, "lowest_plasma_frequency_eV": 0.61, "highest_plasma_frequency_eV": 1.37, "resistivity_times_mean_free_path_along_best_axis_1e-16_ohm_m2": 75.0, "resistivity_times_mean_free_path_along_worst_axis_1e-16_ohm_m2": 307, "spin_polarisation_of_current_percent": 11}, "structure": {"cell": {"a": 7.889, "b": 3.723, "c": 8.571, "beta": 107.37}, "sites": [["Sr", "2e", 0.2085, 0.25, 0.252], ["Ni", "2e", 0.0944, 0.25, 0.6027], ["Hf", "2e", 0.6926, 0.25, 0.1759], ["S", "2e", 0.1027, 0.25, 0.8657], ["S", "2e", 0.5494, 0.25, 0.8489], ["S", "2e", 0.7806, 0.25, 0.4746]], "relaxed_in": "r²SCAN", "starting_structure": "a calculated one from the Alexandria database"}, "ground_state": {"method": "r²SCAN", "program": "dft", "energy_above_hull_meV_per_atom": 58, "magnetic_order": "ferromagnetic", "kind_of_order_is_decided_in_this_method": false}, "notes_on_the_results": {"notes": ["The plasma frequency is 1.37 eV along b, 1.01 at 5° from the normal to the bc plane and 0.61 at 5° from c, with a root mean square of 1.04.", "The resistivity times λ is 75.0 × 10⁻¹⁶ Ω m² along b, 139 at 9° from the normal to the bc plane and 307 at 9° from c, with a harmonic mean of 126.", "The mean plasma frequency is 0.78 eV for the majority spin and 0.70 eV for the minority spin, which add in squares. In these sums the two spins have 0.08 and 0.06 states per eV and atom, with root-mean-square velocities of 2.37 and 2.53 × 10⁵ m/s. With one relaxation time, the current's spin polarisation is 11%, in favour of the majority spin.", "In this method it has few carriers, whose number rests on a slight overlap of the bands, so these figures are only rough.", "The remaining notes are on the crystal's structure and ground state.", "The magnetic order is undecided, since the lowest states are too close to rank with confidence. DFT often gives a metal weak moments that the real one lacks, so this one's may not be real."]}, "run_times": {"this_property": ["r²SCAN single point with band energies, 8 runs (12 atoms, 384 k-points, spin-polarised): from 35 s (bands at 250 k-points) to 72 s (bands at 869 k-points) on 16 vCPUs (AMD EPYC), summing to 6.8 min.", "BoltzTraP2, band interpolation and Boltzmann transport, 4 runs (12 atoms, 6 bands): from 3 s (95 irreducible k-points) to 14 s (1,739 irreducible k-points) on 4 vCPUs (AMD EPYC), summing to 24 s.", "Together these used 1.8 vCPU-hours."]}}